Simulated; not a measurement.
{"formula": "Ca2TiO4", "space_group": "I4/mmm", "property": "refractive index and optical absorption", "method": {"name": "r²SCAN by independent particles, moved to HSE06's gap, without excitons, local fields, phonons or spin–orbit coupling", "program": "dft", "known_error": "In our tests on 54 crystals with direct gaps over 1.2 eV, it missed the refractive index measured below the gap by 3% on average, while Abbe numbers were about a quarter too high, and absorption near the edge was often only half the measured."}, "notes": ["The onsets share the error of HSE06's gap. In our tests on 25 oxides of early transition metals to which it gave 2 to 4 eV, HSE06 missed the measured gap, mostly an edge of absorption, by 0.4 eV on average, and was usually too wide.", "The remaining notes are on the crystal's structure and ground state.", "The gap in r²SCAN is typically 20 to 30% too narrow, by our tests."], "caution": "Some of these results are doubtful; see the notes after them.", "values": {"refractive_index_at_long_wavelengths": 2.06, "electronic_permittivity": 4.25, "refractive_index_at_589_nm": 2.12, "refractive_index_at_589_nm_by_polarisation": {"across c": 2.11, "along c": 2.15}, "birefringence_at_long_wavelengths": 0.042, "birefringence_at_589_nm": 0.045, "abbe_number": 24, "onset_of_direct_absorption_at_1_per_μm_eV": 4.54, "onset_above_band_gap_eV": 1.1, "onset_of_direct_absorption_at_10_per_μm_eV": 4.67, "direct_absorption_at_589_nm_per_μm": 0, "efficiency_of_an_ideal_solar_cell_0.5_μm_thick_by_direct_absorption_percent": 0.0}, "structure": {"cell": {"a": 3.817, "c": 11.887}, "sites": [["Ca", "4e", 0, 0, 0.3538], ["Ti", "2a", 0, 0, 0], ["O", "4c", 0, 0.5, 0], ["O", "4e", 0, 0, 0.1657]], "relaxed_in": "r²SCAN", "starting_structure": "a calculated one from the Materials Project"}, "ground_state": {"method": "r²SCAN", "program": "dft", "energy_above_hull_meV_per_atom": 43, "magnetic_order": "none"}, "notes_on_the_results": {"notes": ["Every transition is moved up by 1.10 eV, which makes the least direct gap 3.76 eV, as in HSE06. The band gap in HSE06 is 3.44 eV, and without phonons nothing is absorbed between the two.", "The transition across r²SCAN's least direct gap, at Γ, is weak: its Kane energy 2|p|²/m is 0.01 eV, as a mean over polarisations (0.02 across c and 0.00 along c). That is summed over the 3 transitions within about 0.03 eV of the lowest. The first transition at that point whose mean Kane energy is 1 eV or more lies 0.81 eV higher.", "Direct absorption that is under 1 per μm, but can still matter in a thick piece, begins at the least direct gap of 3.76 eV.", "Some polarisation reaches 1 per μm at 4.03 eV, but from 4.27 to 4.52 eV none does, and only at 4.60 eV do they all. By axis, it is first reached at 4.03 eV across c and 4.60 eV along c. In between, the strongest absorption falls back to 0.70 per μm, at 4.46 eV.", "Up to 11 eV, the mean ε₂, smoothed, has peaks of 7.0 at 5.5 eV, 3.5 at 6.6 eV, 4.6 at 7.7 eV and 6.6 at 9.4 eV.", "A weaker band lies below the main absorption, and the onset at 1 per μm may be either's.", "The remaining notes are on the crystal's structure and ground state.", "The crystal lies 43 meV per atom above another structure of this formula, one built by analogy with a form of Ca₂GeO₄, in space group Pnma."]}, "run_times": {"this_property": ["HSE06 single point with band energies (7 atoms, 147 k-points, bands at 5 k-points): 9 s on 16 vCPUs (Intel Xeon).", "r²SCAN single point with independent-particle optics, 2 runs (7 atoms, 243 k-points): 5 s (1 k-point for the optics, 27 empty bands) and 46 s (36 empty bands) on 4 vCPUs (AMD EPYC).", "Together these used 5.8 vCPU-minutes."]}}